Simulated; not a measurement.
{"material": "CrP₂ on ZnO(0001)", "family": "contacts to zinc oxide and gallium oxide", "design": {"semiconductor": "ZnO", "face": "(0001)", "contact": "CrP2"}, "name": "CrP₂ on ZnO(0001)", "semiconductor": "ZnO", "semiconductor_face": "(0001)", "contact": "CrP2", "contact_structure": "relaxed from COD 2107004", "contact_space_group": "C2/m", "spin": "none, so any magnetic order is left out", "terminating_element": null, "segregated_element": null, "method": "Periodic cells of alternating semiconductor and contact, each with two interfaces and its own orientation of the contact, which takes the strain. The learned potential PET-MAD chose each cell's endings and arrangement. Our DFT code then relaxed all but the semiconductor's middle in r²SCAN (PAW, 480 eV). A barrier joins r²SCAN's Fermi level to the bulk's HSE06 band edges through the electrostatic potential in that middle, with spin–orbit coupling in the valence edge. It is the named face's, and the interface energy is the mean of that face's and the opposite one's. The interface energy is against the bulk semiconductor and the strained contact, whose strain energy is the learned potential's, at the chemical potentials given, which are in the middle of any range that is left free, and against the pure element for any added atoms. That with no reservoir has each cell at the potentials that favour it least, of those that the two crystals allow. A relaxation has settled once its forces are under 0.12 eV/Å and the next step promises under 0.03 eV, or once they are under 0.35 eV/Å and two steps have gained under 0.03 eV.", "check_against_measurements": {"summary": "This method failed its comparison with measurements on such contacts. Against published electron barriers of 28 contacts on ZnO and β-Ga₂O₃, it was 0.57 eV off (root mean square), and 0.28 eV too low on average. The difference between two contacts was 0.75 eV off, which is worse than the 0.25 eV of predicting none, as it makes barriers vary with the metal far more than measured ones do. Compounds and interface energies are unchecked. That comparison came before the search was made to favour stoichiometric faces, and a rerun of most of its cases was still worse than predicting none. The calculated gaps of ZnO and β-Ga₂O₃ are only 2.50 and 4.19 eV, against a measured 3.35 (as quoted in Allen's thesis, University of Canterbury, 2008) and 4.88 (as quoted by Mock et al., Physical Review B 96, 245205, 2017), so hole barriers are probably too low. So these values are this method's, and aren't known to be a real contact's.", "properties": {}}, "notes": ["on this polar face the barrier is rough, as the potential's slope in the semiconductor's middle is followed in a straight line to the face", "every interface is clean and at 0 K; the search lets the outer 3 to 4 Å of each crystal mix, which for a reactive metal can take up most or all of the contact, as that may be only 11 Å thick", "the search is short and can miss the lowest arrangement, and the barriers have no image lowering or band bending", "the k-mesh is shifted to leave out the zone's centre, so states at a band's very edge aren't sampled; a negative barrier means that the Fermi level lies in the band, and its size is rough", "VASP supplied the band edges' small steps from the k-mesh to the true extrema, and the spin–orbit shift", "in choosing the cells, any more or less O than a stoichiometric face has was priced at whichever end of the semiconductor's range of chemical potentials favours it least", "the search could add or remove outer atoms, so the element that meets the contact needn't be the one that usually ends this face"], "caution": "Some of these results are doubtful; see the notes after them.", "electron_barrier_eV": 0.07, "hole_barrier_eV": 2.43, "hse06_band_gap_eV": 2.5, "interface_energy_J_per_m2": 1.45, "interface_energy_with_no_reservoir_J_per_m2": 1.56, "values_are": "means over the cells", "cells_without_a_result": 0, "barrier_standard_error_eV": 0.14, "barrier_standard_error_is": "from the 0.27 eV by which such a contact's cells usually scatter", "chemical_potentials_against_the_elements_eV": {"Zn": -1.64, "O": -1.64, "Cr": -0.66, "P": -0.33}, "cells": [{"contact_face": "(001)", "contact_strains_percent": [0.3, -1.2], "area_angstrom2": 72.7, "formula": "Cr36O72P69Zn72", "electron_barrier_eV": 0.31, "hole_barrier_eV": 2.19, "interface_energy_J_per_m2": 1.51, "rough_electron_barrier_at_the_opposite_face_eV": -0.01, "k_mesh": [4, 4, 1], "largest_force_eV_per_angstrom": 0.119, "relaxation_settled": true, "thickest_mixed_layer_angstrom": 0.0, "contact_atoms": 105, "contact_atoms_over_3.6_angstrom_from_the_semiconductors": 84, "structure_from_the_learned_potential": {"lattice_angstrom": [[-1.619, 8.415, 0.0], [-8.097, -2.805, 0.0], [1.009, 3.535, 42.142]], "species": ["Cr", "Cr", "Cr", "Cr", "Cr", "Cr", "P", "P", "P", "P", "P", "P", "P", "P", "P", "P", "P", "P", "Cr", "Cr", "Cr", "Cr", "Cr", "Cr", "O", "O", "O", "O", "O", "O", "O", "Zn", "Zn", "Zn", "Zn", "Zn", "O", "Zn", "Zn", "Zn", "O", "O", "O", "O", "O", "O", "O", "O", "Zn", "Zn", "Zn", "Zn", "Zn", "Zn", "Zn", "Zn", "O", "O", "O", "O", "O", "O", "O", "O", "Zn", "Zn", "Zn", "Zn", "Zn", "Zn", "Zn", "Zn", "O", "O", "O", "O", "O", "O", "O", "O", "Zn", "Zn", "Zn", "Zn", "Zn", "Zn", "Zn", "Zn", "O", "O", "O", "O", "O", "O", "O", "O", "Zn", "Zn", "Zn", "Zn", "Zn", "Zn", "Zn", "Zn", "O", "O", "O", "O", "O", "O", "O", "O", "Zn", "Zn", "Zn", "Zn", "Zn", "Zn", "Zn", "Zn", "O", "O", "O", "O", "O", "O", "O", "O", "Zn", "Zn", "Zn", "Zn", "Zn", "Zn", "Zn", "Zn", "O", "O", "O", "O", "O", "O", "O", "O", "Zn", "Zn", "Zn", "Zn", "Zn", "Zn", "Zn", "Zn", "O", "O", "O", "O", "O", "O", "O", "O", "Zn", "Zn", "Zn", "Zn", "Zn", "Zn", "Zn", "Zn", "P", "P", "P", "P", "P", "P", "P", "P", "P", "Cr", "Cr", "Cr", "Cr", "Cr", "Cr", "P", "P", "P", "P", "P", "P", "P", "P", "P", "P", "P", "P", "Cr", "Cr", "Cr", "Cr", "Cr", "Cr", "P", "P", "P", "P", "P", "P", "P", "P", "P", "P", "P", "P", "Cr", "Cr", "Cr", "Cr", "Cr", "Cr", "P", "P", "P", "P", "P", "P", "P", "P", "P", "P", "P", "P", "Cr", "Cr", "Cr", "Cr", "Cr", "Cr", "P", "P", "P", "P", "P", "P", "P", "P", "P", "P", "P", "P"], "cartesian_positions_angstrom": [[-1.591, 7.693, -15.072], [-6.72, 4.415, -15.068], [-5.924, 0.232, -15.035], [-3.757, 3.95, -15.061], [-0.791, 3.485, -15.048], [-2.95, -0.238, -15.051], [-4.935, 5.935, -14.345], [-6.307, -2.005, -14.339], [-1.94, 5.453, -14.321], [-1.186, 1.269, -14.316], [-4.154, 1.728, -14.28], [-7.082, 2.18, -14.264], [-3.166, 7.425, -13.23], [-8.277, 4.165, -13.22], [-4.556, -0.52, -13.188], [-5.311, 3.699, -13.176], [-7.508, -0.035, -13.137], [-2.362, 3.237, -13.145], [-6.521, 5.607, -12.691], [-7.899, -2.38, -12.678], [-3.526, 5.176, -12.675], [-2.792, 0.868, -12.616], [-8.653, 1.922, -12.579], [-5.714, 1.393, -12.51], [-3.092, 0.123, -10.808], [-8.254, 2.696, -10.771], [-8.032, -2.705, -10.782], [-3.35, 5.566, -10.773], [-6.495, 5.628, -10.761], [-4.98, 2.61, -10.733], [-6.298, 0.174, -10.753], [-8.118, 4.612, -10.195], [-4.747, -0.858, -10.188], [-3.182, 7.487, -10.184], [-4.946, 4.518, -10.181], [-7.972, -0.788, -10.172], [-1.597, 2.812, -10.546], [-3.26, 1.949, -10.041], [-1.769, 4.645, -10.002], [-6.626, 1.917, -9.933], [-8.097, 4.657, -8.227], [-4.876, 4.647, -8.214], [-3.217, 7.475, -8.218], [-4.811, -0.935, -8.21], [-8.034, -0.923, -8.18], [-3.244, 1.877, -8.089], [-1.658, 4.696, -8.069], [-6.519, 1.89, -8.02], [-1.574, 2.786, -7.52], [-6.487, 5.609, -7.562], [-9.702, 5.623, -7.553], [-3.303, 5.625, -7.505], [-3.208, -0.008, -7.513], [-6.424, -0.023, -7.494], [-4.859, 2.813, -7.462], [-8.151, 2.841, -7.442], [-6.461, -0.007, -5.532], [-8.111, 2.817, -5.495], [-3.228, -0.004, -5.549], [-4.858, 2.811, -5.508], [-6.483, 5.613, -5.587], [0.003, 0.003, -5.579], [-1.608, 2.801, -5.543], [-3.259, 5.618, -5.544], [-8.09, -0.938, -4.901], [-1.642, 4.668, -4.9], [-4.842, -0.942, -4.899], [-6.484, 1.865, -4.897], [-8.098, 4.695, -4.896], [-3.225, 7.485, -4.899], [-3.229, 1.868, -4.902], [-4.876, 4.684, -4.894], [-8.097, -0.935, -2.929], [-1.619, 4.675, -2.929], [-4.858, -0.935, -2.929], [-6.478, 1.87, -2.929], [-8.097, 4.675, -2.929], [-3.239, 7.48, -2.929], [-3.239, 1.87, -2.929], [-4.858, 4.675, -2.929], [-6.478, 0.0, -2.296], [-8.097, 2.805, -2.296], [-3.239, 0.0, -2.296], [-4.858, 2.805, -2.296], [-6.478, 5.61, -2.296], [0.0, 0.0, -2.296], [-1.619, 2.805, -2.296], [-3.239, 5.61, -2.296], [-6.478, 0.0, -0.316], [-8.097, 2.805, -0.316], [-3.239, 0.0, -0.316], [-4.858, 2.805, -0.316], [-6.478, 5.61, -0.316], [0.0, 0.0, -0.316], [-1.619, 2.805, -0.316], [-3.239, 5.61, -0.316], [-8.097, -0.935, 0.316], [-1.619, 4.675, 0.316], [-4.858, -0.935, 0.316], [-6.478, 1.87, 0.316], [-8.097, 4.675, 0.316], [-3.239, 7.48, 0.316], [-3.239, 1.87, 0.316], [-4.858, 4.675, 0.316], [-8.097, -0.935, 2.296], [-1.619, 4.675, 2.296], [-4.858, -0.935, 2.296], [-6.478, 1.87, 2.296], [-8.097, 4.675, 2.296], [-3.239, 7.48, 2.296], [-3.239, 1.87, 2.296], [-4.858, 4.675, 2.296], [-6.478, 0.0, 2.929], [-8.097, 2.805, 2.929], [-3.239, 0.0, 2.929], [-4.858, 2.805, 2.929], [-6.478, 5.61, 2.929], [0.0, 0.0, 2.929], [-1.619, 2.805, 2.929], [-3.239, 5.61, 2.929], [-6.48, -0.002, 4.91], [-8.088, 2.8, 4.923], [-3.243, 0.005, 4.921], [-4.861, 2.801, 4.909], [-6.476, 5.614, 4.912], [0.003, 0.001, 4.924], [-1.621, 2.799, 4.907], [-3.241, 5.608, 4.91], [-8.098, -0.926, 5.528], [-1.623, 4.666, 5.508], [-4.867, -0.934, 5.528], [-6.465, 1.857, 5.539], [-8.088, 4.674, 5.523], [-3.243, 7.475, 5.516], [-3.242, 1.88, 5.533], [-4.862, 4.666, 5.514], [-4.864, 4.659, 7.499], [-1.631, 4.657, 7.494], [-3.244, 1.907, 7.522], [-8.105, -0.908, 7.521], [-4.877, -0.935, 7.52], [-6.447, 1.836, 7.534], [-3.243, 7.464, 7.515], [-8.07, 4.672, 7.527], [-8.093, 2.766, 8.038], [-8.094, -2.789, 8.044], [-3.254, 0.025, 8.066], [-3.249, 5.578, 8.1], [-6.438, 5.621, 8.128], [-4.865, 2.817, 8.175], [-1.624, 2.808, 8.171], [-6.486, -0.023, 8.195], [-8.112, 2.733, 10.018], [-3.23, 0.061, 10.033], [-8.059, -2.793, 10.038], [-3.268, 5.544, 10.096], [-6.41, 5.618, 10.137], [-1.633, 2.829, 10.176], [-4.907, 2.85, 10.18], [-6.506, -0.054, 10.213], [-8.062, 4.64, 10.473], [-3.229, 7.458, 10.529], [-1.628, 4.69, 10.776], [-6.51, 1.83, 10.75], [-4.828, -0.935, 10.818], [-3.271, 1.903, 10.793], [-8.154, -0.985, 10.878], [-4.849, 4.689, 10.942], [-7.909, 4.128, 12.844], [-3.138, 7.522, 12.881], [-3.778, -0.549, 12.951], [-1.527, 5.536, 13.094], [-6.628, 2.331, 13.098], [-3.582, 1.664, 13.165], [-0.723, 1.225, 13.181], [-6.011, -2.017, 13.195], [-4.694, 4.917, 13.549], [-5.083, 2.564, 14.802], [-2.981, 6.19, 14.828], [-5.917, 6.628, 14.864], [-8.07, 2.95, 14.881], [-2.127, 1.989, 14.953], [-7.286, -1.315, 14.956], [-8.466, 0.652, 15.36], [-3.264, 3.935, 15.412], [-5.539, 0.213, 15.405], [-2.536, -0.29, 15.507], [-6.315, 4.417, 15.507], [-9.289, 4.87, 15.52], [-1.558, 5.398, 16.652], [-0.759, 1.2, 16.69], [-4.524, 5.878, 16.675], [-3.73, 1.677, 16.642], [-7.502, 6.346, 16.666], [-6.672, 2.135, 16.634], [-1.935, 3.159, 17.362], [-2.762, 7.345, 17.352], [-4.91, 3.627, 17.322], [-4.115, -0.584, 17.334], [-7.896, 4.084, 17.361], [-7.065, -0.101, 17.342], [-9.262, 5.004, 18.961], [-8.444, 0.802, 18.946], [-2.522, -0.137, 18.951], [-3.316, 4.067, 18.943], [-5.482, 0.337, 18.945], [-6.292, 4.534, 18.946], [-2.143, 1.963, 19.34], [-2.959, 6.165, 19.35], [-5.109, 2.435, 19.336], [-5.926, 6.636, 19.338], [-8.083, 2.895, 19.348], [-7.272, -1.306, 19.338], [-1.367, 6.609, 20.967], [-0.553, 2.403, 20.964], [-4.337, 7.077, 20.961], [-3.525, 2.871, 20.962], [-5.682, -0.869, 20.958], [-6.489, 3.338, 20.961], [-1.747, 4.351, 21.634], [-0.938, 0.147, 21.636], [-4.715, 4.821, 21.636], [-3.906, 0.615, 21.633], [-7.683, 5.288, 21.635], [-6.873, 1.081, 21.632], [-2.944, 6.286, 22.804], [-2.136, 2.08, 22.801], [-5.913, 6.753, 22.8], [-5.103, 2.546, 22.801], [-7.262, -1.194, 22.8], [-8.07, 3.013, 22.803], [-3.333, 4.029, 23.474], [-2.52, -0.179, 23.468], [-6.299, 4.494, 23.474], [-5.488, 0.287, 23.465], [-9.266, 4.962, 23.472], [-8.458, 0.756, 23.469], [-0.926, 0.261, 25.093], [-1.738, 4.472, 25.09], [-3.898, 0.731, 25.09], [-4.712, 4.94, 25.094], [-6.863, 1.196, 25.088], [-7.676, 5.4, 25.097], [-3.535, 2.836, 25.498], [-4.336, 7.034, 25.484], [-6.499, 3.298, 25.5], [-5.682, -0.919, 25.48], [-1.371, 6.568, 25.493], [-0.564, 2.363, 25.486]]}, "structure_relaxed_in_r2scan": {"lattice_angstrom": [[-1.619, 8.415, 0.0], [-8.097, -2.805, 0.0], [0.999, 3.508, 42.164]], "species": ["Cr", "Cr", "Cr", "Cr", "Cr", "Cr", "P", "P", "P", "P", "P", "P", "P", "P", "P", "P", "P", "P", "Cr", "Cr", "Cr", "Cr", "Cr", "Cr", "O", "O", "O", "O", "O", "O", "O", "Zn", "Zn", "Zn", "Zn", "Zn", "O", "Zn", "Zn", "Zn", "O", "O", "O", "O", "O", "O", "O", "O", "Zn", "Zn", "Zn", "Zn", "Zn", "Zn", "Zn", "Zn", "O", "O", "O", "O", "O", "O", "O", "O", "Zn", "Zn", "Zn", "Zn", "Zn", "Zn", "Zn", "Zn", "O", "O", "O", "O", "O", "O", "O", "O", "Zn", "Zn", "Zn", "Zn", "Zn", "Zn", "Zn", "Zn", "O", "O", "O", "O", "O", "O", "O", "O", "Zn", "Zn", "Zn", "Zn", "Zn", "Zn", "Zn", "Zn", "O", "O", "O", "O", "O", "O", "O", "O", "Zn", "Zn", "Zn", "Zn", "Zn", "Zn", "Zn", "Zn", "O", "O", "O", "O", "O", "O", "O", "O", "Zn", "Zn", "Zn", "Zn", "Zn", "Zn", "Zn", "Zn", "O", "O", "O", "O", "O", "O", "O", "O", "Zn", "Zn", "Zn", "Zn", "Zn", "Zn", "Zn", "Zn", "O", "O", "O", "O", "O", "O", "O", "O", "Zn", "Zn", "Zn", "Zn", "Zn", "Zn", "Zn", "Zn", "P", "P", "P", "P", "P", "P", "P", "P", "P", "Cr", "Cr", "Cr", "Cr", "Cr", "Cr", "P", "P", "P", "P", "P", "P", "P", "P", "P", "P", "P", "P", "Cr", "Cr", "Cr", "Cr", "Cr", "Cr", "P", "P", "P", "P", "P", "P", "P", "P", "P", "P", "P", "P", "Cr", "Cr", "Cr", "Cr", "Cr", "Cr", "P", "P", "P", "P", "P", "P", "P", "P", "P", "P", "P", "P", "Cr", "Cr", "Cr", "Cr", "Cr", "Cr", "P", "P", "P", "P", "P", "P", "P", "P", "P", "P", "P", "P"], "cartesian_positions_angstrom": [[-1.587, 7.718, -15.064], [-6.715, 4.445, -15.056], [-5.917, 0.261, -15.022], [-3.748, 3.968, -15.031], [-0.786, 3.496, -15.017], [-2.957, -0.227, -15.043], [-4.954, 5.919, -14.359], [-6.311, -2.005, -14.332], [-1.936, 5.447, -14.338], [-1.168, 1.262, -14.316], [-4.173, 1.733, -14.27], [-7.073, 2.18, -14.276], [-3.152, 7.413, -13.276], [-8.27, 4.185, -13.246], [-4.581, -0.524, -13.216], [-5.318, 3.706, -13.209], [-7.513, -0.015, -13.138], [-2.342, 3.261, -13.131], [-6.518, 5.618, -12.683], [-7.909, -2.399, -12.679], [-3.505, 5.213, -12.675], [-2.794, 0.806, -12.671], [-8.619, 1.999, -12.595], [-5.715, 1.379, -12.478], [-3.084, 0.147, -10.801], [-8.261, 2.675, -10.752], [-8.027, -2.71, -10.762], [-3.371, 5.564, -10.765], [-6.5, 5.624, -10.757], [-5.015, 2.591, -10.718], [-6.298, 0.174, -10.714], [-8.123, 4.601, -10.195], [-4.734, -0.854, -10.201], [-3.186, 7.499, -10.192], [-4.958, 4.496, -10.191], [-7.972, -0.796, -10.173], [-1.604, 2.797, -10.325], [-3.287, 1.95, -10.032], [-1.792, 4.648, -9.99], [-6.65, 1.901, -9.891], [-8.093, 4.642, -8.216], [-4.881, 4.636, -8.209], [-3.218, 7.469, -8.211], [-4.802, -0.944, -8.208], [-8.008, -0.943, -8.148], [-3.27, 1.861, -8.051], [-1.664, 4.712, -8.036], [-6.526, 1.881, -7.975], [-1.574, 2.778, -7.587], [-6.488, 5.604, -7.574], [-9.7, 5.61, -7.556], [-3.314, 5.622, -7.505], [-3.205, -0.016, -7.511], [-6.41, -0.035, -7.488], [-4.865, 2.812, -7.449], [-8.157, 2.836, -7.424], [-6.455, -0.015, -5.515], [-8.113, 2.814, -5.469], [-3.225, -0.012, -5.535], [-4.858, 2.809, -5.486], [-6.484, 5.608, -5.586], [0.004, -0.005, -5.569], [-1.605, 2.795, -5.565], [-3.264, 5.613, -5.533], [-8.095, -0.938, -4.917], [-1.646, 4.653, -4.914], [-4.838, -0.949, -4.902], [-6.484, 1.859, -4.902], [-8.096, 4.694, -4.899], [-3.221, 7.48, -4.903], [-3.219, 1.868, -4.916], [-4.879, 4.682, -4.897], [-8.097, -0.935, -2.929], [-1.619, 4.675, -2.929], [-4.858, -0.935, -2.929], [-6.478, 1.87, -2.929], [-8.097, 4.675, -2.929], [-3.239, 7.48, -2.929], [-3.239, 1.87, -2.929], [-4.858, 4.675, -2.929], [-6.478, 0.0, -2.296], [-8.097, 2.805, -2.296], [-3.239, 0.0, -2.296], [-4.858, 2.805, -2.296], [-6.478, 5.61, -2.296], [0.0, 0.0, -2.296], [-1.619, 2.805, -2.296], [-3.239, 5.61, -2.296], [-6.478, 0.0, -0.316], [-8.097, 2.805, -0.316], [-3.239, 0.0, -0.316], [-4.858, 2.805, -0.316], [-6.478, 5.61, -0.316], [0.0, 0.0, -0.316], [-1.619, 2.805, -0.316], [-3.239, 5.61, -0.316], [-8.097, -0.935, 0.316], [-1.619, 4.675, 0.316], [-4.858, -0.935, 0.316], [-6.478, 1.87, 0.316], [-8.097, 4.675, 0.316], [-3.239, 7.48, 0.316], [-3.239, 1.87, 0.316], [-4.858, 4.675, 0.316], [-8.097, -0.935, 2.296], [-1.619, 4.675, 2.296], [-4.858, -0.935, 2.296], [-6.478, 1.87, 2.296], [-8.097, 4.675, 2.296], [-3.239, 7.48, 2.296], [-3.239, 1.87, 2.296], [-4.858, 4.675, 2.296], [-6.478, 0.0, 2.929], [-8.097, 2.805, 2.929], [-3.239, 0.0, 2.929], [-4.858, 2.805, 2.929], [-6.478, 5.61, 2.929], [0.0, 0.0, 2.929], [-1.619, 2.805, 2.929], [-3.239, 5.61, 2.929], [-6.477, 0.002, 4.898], [-8.085, 2.804, 4.91], [-3.241, 0.009, 4.909], [-4.86, 2.806, 4.896], [-6.474, 5.618, 4.899], [0.007, 0.005, 4.91], [-1.618, 2.802, 4.893], [-3.24, 5.611, 4.896], [-8.096, -0.921, 5.538], [-1.62, 4.67, 5.514], [-4.864, -0.931, 5.54], [-6.462, 1.862, 5.549], [-8.084, 4.678, 5.534], [-3.239, 7.48, 5.523], [-3.24, 1.886, 5.541], [-4.86, 4.672, 5.525], [-4.861, 4.67, 7.49], [-1.628, 4.664, 7.479], [-3.243, 1.92, 7.509], [-8.102, -0.899, 7.51], [-4.873, -0.928, 7.514], [-6.441, 1.846, 7.523], [-3.234, 7.474, 7.499], [-8.065, 4.68, 7.515], [-8.091, 2.774, 8.055], [-8.087, -2.779, 8.068], [-3.245, 0.036, 8.082], [-3.243, 5.588, 8.12], [-6.434, 5.628, 8.157], [-4.861, 2.83, 8.201], [-1.622, 2.819, 8.192], [-6.481, -0.012, 8.213], [-8.108, 2.742, 10.014], [-3.208, 0.084, 10.022], [-8.04, -2.775, 10.039], [-3.254, 5.566, 10.089], [-6.411, 5.623, 10.144], [-1.628, 2.845, 10.17], [-4.904, 2.872, 10.181], [-6.497, -0.033, 10.204], [-8.061, 4.638, 10.51], [-3.218, 7.48, 10.57], [-1.624, 4.7, 10.811], [-6.506, 1.848, 10.779], [-4.816, -0.918, 10.842], [-3.266, 1.921, 10.821], [-8.138, -0.96, 10.91], [-4.83, 4.716, 10.974], [-7.917, 4.183, 12.895], [-3.106, 7.617, 12.899], [-3.776, -0.544, 12.95], [-1.529, 5.512, 13.108], [-6.593, 2.346, 13.115], [-3.603, 1.669, 13.174], [-0.731, 1.351, 13.2], [-6.106, -1.963, 13.22], [-4.693, 4.963, 13.55], [-5.091, 2.546, 14.783], [-2.976, 6.19, 14.81], [-5.942, 6.636, 14.855], [-8.074, 2.954, 14.863], [-2.143, 1.972, 14.986], [-7.307, -1.325, 15.029], [-8.505, 0.658, 15.349], [-3.266, 3.925, 15.389], [-5.547, 0.212, 15.408], [-2.559, -0.321, 15.485], [-6.31, 4.412, 15.508], [-9.303, 4.86, 15.517], [-1.569, 5.401, 16.654], [-0.788, 1.189, 16.728], [-4.536, 5.882, 16.686], [-3.736, 1.682, 16.699], [-7.488, 6.333, 16.695], [-6.674, 2.144, 16.656], [-1.954, 3.154, 17.367], [-2.769, 7.331, 17.353], [-4.919, 3.615, 17.326], [-4.127, -0.596, 17.345], [-7.898, 4.075, 17.362], [-7.064, -0.096, 17.344], [-9.268, 4.993, 18.97], [-8.458, 0.789, 18.955], [-2.528, -0.153, 18.968], [-3.331, 4.055, 18.963], [-5.491, 0.32, 18.967], [-6.297, 4.516, 18.97], [-2.153, 1.969, 19.349], [-2.961, 6.165, 19.355], [-5.119, 2.432, 19.349], [-5.927, 6.635, 19.349], [-8.088, 2.894, 19.353], [-7.276, -1.293, 19.347], [-1.37, 6.611, 20.982], [-0.56, 2.4, 20.984], [-4.341, 7.075, 20.982], [-3.533, 2.869, 20.984], [-5.687, -0.872, 20.98], [-6.496, 3.338, 20.983], [-1.758, 4.336, 21.65], [-0.946, 0.129, 21.652], [-4.727, 4.803, 21.647], [-3.917, 0.595, 21.644], [-7.692, 5.269, 21.651], [-6.883, 1.063, 21.647], [-2.952, 6.273, 22.833], [-2.148, 2.066, 22.82], [-5.919, 6.742, 22.832], [-5.116, 2.536, 22.83], [-7.273, -1.208, 22.823], [-8.082, 3.002, 22.833], [-3.344, 4.002, 23.486], [-2.527, -0.205, 23.486], [-6.311, 4.468, 23.492], [-5.499, 0.263, 23.48], [-9.276, 4.93, 23.495], [-8.469, 0.73, 23.484], [-0.936, 0.229, 25.126], [-1.755, 4.434, 25.116], [-3.91, 0.706, 25.114], [-4.719, 4.919, 25.125], [-6.876, 1.169, 25.112], [-7.686, 5.372, 25.135], [-3.551, 2.829, 25.522], [-4.338, 7.026, 25.521], [-6.507, 3.288, 25.533], [-5.689, -0.927, 25.512], [-1.377, 6.543, 25.542], [-0.574, 2.35, 25.517]]}}, {"contact_face": "(110)", "contact_strains_percent": [2.1, -1.6], "area_angstrom2": 54.5, "formula": "Cr18O54P37Zn54", "electron_barrier_eV": -0.26, "hole_barrier_eV": 2.75, "interface_energy_J_per_m2": 1.56, "rough_electron_barrier_at_the_opposite_face_eV": 0.33, "k_mesh": [4, 4, 1], "largest_force_eV_per_angstrom": 0.035, "relaxation_settled": true, "thickest_mixed_layer_angstrom": 0.0, "contact_atoms": 55, "contact_atoms_over_3.6_angstrom_from_the_semiconductors": 38, "structure_from_the_learned_potential": {"lattice_angstrom": [[-3.239, -5.61, 0.0], [6.478, -5.61, 0.0], [2.732, 1.199, 37.392]], "species": ["Cr", "Cr", "P", "P", "Cr", "P", "Cr", "P", "P", "P", "P", "P", "Cr", "Cr", "P", "O", "O", "O", "O", "O", "O", "Zn", "Zn", "Zn", "Zn", "Zn", "Zn", "O", "O", "O", "O", "O", "O", "Zn", "Zn", "Zn", "Zn", "Zn", "Zn", "O", "O", "O", "O", "O", "O", "Zn", "Zn", "Zn", "Zn", "Zn", "Zn", "O", "O", "O", "O", "O", "O", "Zn", "Zn", "Zn", "Zn", "Zn", "Zn", "O", "O", "O", "O", "O", "O", "Zn", "Zn", "Zn", "Zn", "Zn", "Zn", "O", "O", "O", "O", "O", "O", "Zn", "Zn", "Zn", "Zn", "Zn", "Zn", "O", "O", "O", "O", "O", "O", "Zn", "Zn", "Zn", "Zn", "Zn", "Zn", "O", "O", "O", "O", "O", "O", "Zn", "Zn", "Zn", "Zn", "Zn", "Zn", "O", "O", "O", "O", "O", "O", "Zn", "Zn", "Zn", "Zn", "Zn", "Zn", "P", "P", "P", "P", "P", "P", "Cr", "Cr", "P", "P", "Cr", "Cr", "P", "P", "P", "P", "Cr", "Cr", "P", "P", "P", "P", "Cr", "Cr", "P", "P", "P", "P", "Cr", "Cr", "P", "P", "P", "P", "Cr", "Cr", "P", "P", "P", "P"], "cartesian_positions_angstrom": [[2.78, -4.966, -15.256], [-0.447, -2.176, -15.247], [3.878, -8.706, -15.122], [0.529, -5.794, -15.069], [-2.966, -5.274, -14.428], [2.546, -7.145, -14.375], [0.326, -8.03, -14.344], [-0.808, -4.304, -14.018], [1.368, -1.574, -13.693], [4.618, -4.467, -13.73], [2.164, -4.043, -13.229], [5.447, -6.803, -13.181], [3.257, -5.928, -12.548], [0.188, -2.989, -12.389], [1.386, -7.326, -12.391], [1.533, -8.29, -11.015], [1.379, -2.862, -10.764], [-1.417, -2.856, -10.852], [3.28, -5.665, -10.692], [-0.023, -5.677, -10.592], [3.228, -11.18, -10.634], [3.111, -3.702, -10.273], [3.41, -9.353, -10.288], [-1.678, -6.555, -10.19], [4.98, -6.626, -10.13], [1.586, -6.417, -9.931], [-0.086, -3.916, -9.861], [3.235, -3.72, -8.293], [3.248, -9.292, -8.273], [-1.623, -6.575, -8.152], [4.85, -6.546, -8.153], [1.642, -6.546, -8.038], [-0.018, -3.767, -7.963], [-3.228, -5.574, -7.604], [1.626, -8.461, -7.539], [3.28, -5.563, -7.512], [1.638, -2.805, -7.497], [-0.045, -5.675, -7.43], [4.813, -8.386, -7.466], [1.619, -8.426, -5.572], [-0.002, -5.626, -5.479], [-1.63, -2.793, -5.508], [3.247, -5.592, -5.548], [1.627, -2.805, -5.531], [-0.001, 0.016, -5.598], [3.241, -3.731, -4.89], [-1.649, -6.543, -4.899], [3.233, -9.358, -4.898], [1.639, -6.556, -4.906], [-0.0, -3.74, -4.904], [4.872, -6.523, -4.906], [3.239, -3.74, -2.929], [-1.619, -6.545, -2.929], [3.239, -9.35, -2.929], [1.619, -6.545, -2.929], [0.0, -3.74, -2.929], [4.858, -6.545, -2.929], [1.619, -8.415, -2.296], [0.0, -5.61, -2.296], [-1.619, -2.805, -2.296], [3.239, -5.61, -2.296], [1.619, -2.805, -2.296], [0.0, 0.0, -2.296], [1.619, -8.415, -0.316], [0.0, -5.61, -0.316], [-1.619, -2.805, -0.316], [3.239, -5.61, -0.316], [1.619, -2.805, -0.316], [0.0, 0.0, -0.316], [3.239, -3.74, 0.316], [-1.619, -6.545, 0.316], [3.239, -9.35, 0.316], [1.619, -6.545, 0.316], [0.0, -3.74, 0.316], [4.858, -6.545, 0.316], [3.239, -3.74, 2.296], [-1.619, -6.545, 2.296], [3.239, -9.35, 2.296], [1.619, -6.545, 2.296], [0.0, -3.74, 2.296], [4.858, -6.545, 2.296], [1.619, -8.415, 2.929], [0.0, -5.61, 2.929], [-1.619, -2.805, 2.929], [3.239, -5.61, 2.929], [1.619, -2.805, 2.929], [0.0, 0.0, 2.929], [1.612, -8.414, 4.908], [0.003, -5.612, 4.906], [-1.623, -2.806, 4.924], [3.241, -5.613, 4.932], [1.615, -2.807, 4.917], [-0.005, 0.0, 4.912], [3.238, -3.735, 5.528], [-1.619, -6.54, 5.507], [3.224, -9.351, 5.514], [1.61, -6.553, 5.524], [-0.002, -3.752, 5.522], [4.867, -6.548, 5.541], [-1.612, -6.523, 7.489], [-0.002, -3.776, 7.515], [3.238, -3.719, 7.529], [1.6, -6.57, 7.517], [3.195, -9.349, 7.503], [4.889, -6.552, 7.554], [-1.64, -2.854, 8.069], [3.218, -5.613, 8.028], [-3.191, -5.586, 8.142], [1.617, -8.414, 8.185], [1.593, -2.776, 8.073], [-0.002, -5.64, 8.175], [-1.692, -2.895, 10.056], [3.225, -5.626, 10.016], [1.555, -2.736, 10.048], [-3.151, -5.572, 10.151], [0.002, -5.665, 10.177], [1.591, -8.416, 10.225], [4.887, -6.551, 10.417], [3.195, -9.369, 10.93], [3.168, -3.747, 10.624], [-0.029, -3.744, 10.668], [1.654, -6.524, 10.838], [-1.607, -6.579, 10.952], [1.969, -4.278, 12.63], [5.126, -7.049, 12.663], [-0.131, -4.168, 13.146], [3.065, -7.012, 13.223], [-1.197, -6.911, 13.476], [2.078, -9.758, 13.576], [1.033, -6.025, 13.873], [4.227, -8.835, 13.9], [-2.544, -5.443, 14.528], [0.685, -8.236, 14.516], [1.703, -3.484, 14.711], [4.944, -6.292, 14.764], [-0.424, -2.712, 15.345], [2.816, -5.519, 15.353], [0.331, -5.139, 15.906], [3.566, -7.954, 15.921], [-1.819, -4.374, 16.58], [1.416, -7.171, 16.582], [5.702, -5.21, 16.596], [2.462, -2.404, 16.572], [4.354, -3.712, 17.434], [1.117, -0.915, 17.429], [2.155, -4.574, 17.476], [5.393, -7.383, 17.48], [-0.01, -3.829, 18.129], [3.222, -6.634, 18.137], [0.778, -6.23, 18.704], [4.017, -9.032, 18.705], [-1.386, -5.481, 19.363], [1.852, -8.281, 19.376], [6.127, -6.339, 19.418], [2.895, -3.535, 19.411], [4.773, -4.837, 20.253], [1.562, -2.037, 20.246], [2.588, -5.685, 20.294], [-0.641, -2.897, 20.268], [0.441, -4.935, 20.937], [3.677, -7.73, 20.935], [1.196, -7.337, 21.522], [-2.028, -4.533, 21.491]]}, "structure_relaxed_in_r2scan": {"lattice_angstrom": [[-3.239, -5.61, 0.0], [6.478, -5.61, 0.0], [2.711, 1.28, 37.272]], "species": ["Cr", "Cr", "P", "P", "Cr", "P", "Cr", "P", "P", "P", "P", "P", "Cr", "Cr", "P", "O", "O", "O", "O", "O", "O", "Zn", "Zn", "Zn", "Zn", "Zn", "Zn", "O", "O", "O", "O", "O", "O", "Zn", "Zn", "Zn", "Zn", "Zn", "Zn", "O", "O", "O", "O", "O", "O", "Zn", "Zn", "Zn", "Zn", "Zn", "Zn", "O", "O", "O", "O", "O", "O", "Zn", "Zn", "Zn", "Zn", "Zn", "Zn", "O", "O", "O", "O", "O", "O", "Zn", "Zn", "Zn", "Zn", "Zn", "Zn", "O", "O", "O", "O", "O", "O", "Zn", "Zn", "Zn", "Zn", "Zn", "Zn", "O", "O", "O", "O", "O", "O", "Zn", "Zn", "Zn", "Zn", "Zn", "Zn", "O", "O", "O", "O", "O", "O", "Zn", "Zn", "Zn", "Zn", "Zn", "Zn", "O", "O", "O", "O", "O", "O", "Zn", "Zn", "Zn", "Zn", "Zn", "Zn", "P", "P", "P", "P", "P", "P", "Cr", "Cr", "P", "P", "Cr", "Cr", "P", "P", "P", "P", "Cr", "Cr", "P", "P", "P", "P", "Cr", "Cr", "P", "P", "P", "P", "Cr", "Cr", "P", "P", "P", "P", "Cr", "Cr", "P", "P", "P", "P"], "cartesian_positions_angstrom": [[2.822, -4.92, -15.215], [-0.412, -2.149, -15.185], [3.901, -8.67, -15.074], [0.564, -5.753, -15.035], [-2.938, -5.242, -14.389], [2.544, -7.078, -14.38], [0.362, -7.998, -14.323], [-0.8, -4.268, -13.996], [1.413, -1.573, -13.692], [4.667, -4.439, -13.652], [2.154, -3.988, -13.206], [5.38, -6.78, -13.193], [3.24, -5.93, -12.553], [0.17, -2.934, -12.402], [1.5, -7.424, -12.373], [1.526, -8.318, -10.946], [1.353, -2.879, -10.764], [-1.392, -2.84, -10.809], [3.272, -5.669, -10.646], [-0.013, -5.735, -10.559], [3.242, -11.168, -10.628], [3.098, -3.721, -10.269], [3.412, -9.334, -10.307], [-1.683, -6.577, -10.182], [4.978, -6.597, -10.124], [1.612, -6.435, -9.91], [-0.091, -3.96, -9.873], [3.222, -3.722, -8.273], [3.245, -9.291, -8.265], [-1.639, -6.586, -8.127], [4.851, -6.542, -8.135], [1.637, -6.553, -8.002], [-0.027, -3.783, -7.956], [-3.231, -5.564, -7.607], [1.619, -8.468, -7.539], [3.275, -5.565, -7.51], [1.621, -2.817, -7.495], [-0.052, -5.686, -7.434], [4.817, -8.388, -7.479], [1.617, -8.433, -5.559], [-0.006, -5.633, -5.469], [-1.632, -2.796, -5.506], [3.245, -5.596, -5.534], [1.622, -2.813, -5.518], [-0.002, 0.015, -5.589], [3.239, -3.734, -4.895], [-1.652, -6.549, -4.908], [3.234, -9.359, -4.906], [1.636, -6.561, -4.916], [-0.007, -3.747, -4.914], [4.872, -6.527, -4.916], [3.239, -3.74, -2.929], [-1.619, -6.545, -2.929], [3.239, -9.35, -2.929], [1.619, -6.545, -2.929], [0.0, -3.74, -2.929], [4.858, -6.545, -2.929], [1.619, -8.415, -2.296], [0.0, -5.61, -2.296], [-1.619, -2.805, -2.296], [3.239, -5.61, -2.296], [1.619, -2.805, -2.296], [0.0, 0.0, -2.296], [1.619, -8.415, -0.316], [0.0, -5.61, -0.316], [-1.619, -2.805, -0.316], [3.239, -5.61, -0.316], [1.619, -2.805, -0.316], [0.0, 0.0, -0.316], [3.239, -3.74, 0.316], [-1.619, -6.545, 0.316], [3.239, -9.35, 0.316], [1.619, -6.545, 0.316], [0.0, -3.74, 0.316], [4.858, -6.545, 0.316], [3.239, -3.74, 2.296], [-1.619, -6.545, 2.296], [3.239, -9.35, 2.296], [1.619, -6.545, 2.296], [0.0, -3.74, 2.296], [4.858, -6.545, 2.296], [1.619, -8.415, 2.929], [0.0, -5.61, 2.929], [-1.619, -2.805, 2.929], [3.239, -5.61, 2.929], [1.619, -2.805, 2.929], [0.0, 0.0, 2.929], [1.599, -8.429, 4.899], [-0.006, -5.623, 4.896], [-1.634, -2.817, 4.919], [3.232, -5.625, 4.925], [1.608, -2.821, 4.912], [-0.018, -0.012, 4.906], [3.23, -3.748, 5.545], [-1.628, -6.55, 5.508], [3.212, -9.362, 5.522], [1.602, -6.566, 5.525], [-0.011, -3.763, 5.528], [4.856, -6.558, 5.555], [-1.634, -6.54, 7.476], [-0.023, -3.797, 7.508], [3.218, -3.746, 7.533], [1.577, -6.596, 7.5], [3.168, -9.37, 7.498], [4.862, -6.571, 7.555], [-1.662, -2.876, 8.079], [3.183, -5.64, 8.068], [-3.211, -5.607, 8.159], [1.596, -8.427, 8.216], [1.572, -2.791, 8.086], [-0.018, -5.666, 8.188], [-1.73, -2.93, 10.054], [3.163, -5.681, 10.038], [1.525, -2.761, 10.045], [-3.184, -5.612, 10.15], [-0.026, -5.697, 10.158], [1.559, -8.445, 10.231], [4.838, -6.585, 10.432], [3.16, -9.404, 10.919], [3.136, -3.783, 10.622], [-0.06, -3.777, 10.674], [1.574, -6.564, 10.989], [-1.624, -6.606, 10.976], [2.071, -4.282, 12.678], [5.162, -7.04, 12.674], [-0.049, -4.147, 13.079], [3.14, -6.983, 13.307], [-1.088, -6.889, 13.471], [2.224, -9.739, 13.652], [1.132, -6.035, 13.849], [4.299, -8.814, 13.956], [-2.443, -5.437, 14.559], [0.743, -8.225, 14.481], [1.759, -3.462, 14.711], [5.015, -6.259, 14.777], [-0.346, -2.62, 15.37], [2.88, -5.472, 15.356], [0.405, -5.093, 15.892], [3.628, -7.915, 15.945], [-1.753, -4.316, 16.587], [1.478, -7.108, 16.59], [5.778, -5.153, 16.604], [2.541, -2.354, 16.563], [4.401, -3.66, 17.41], [1.168, -0.869, 17.419], [2.204, -4.531, 17.444], [5.448, -7.34, 17.462], [0.043, -3.748, 18.096], [3.276, -6.55, 18.123], [0.815, -6.182, 18.671], [4.055, -8.977, 18.682], [-1.346, -5.384, 19.342], [1.888, -8.186, 19.344], [6.173, -6.25, 19.376], [2.933, -3.444, 19.363], [4.792, -4.744, 20.191], [1.571, -1.955, 20.205], [2.612, -5.604, 20.22], [-0.615, -2.813, 20.193], [0.451, -4.833, 20.867], [3.71, -7.625, 20.877], [1.216, -7.24, 21.447], [-2.014, -4.452, 21.438]]}}, {"contact_face": "(20-1)", "contact_strains_percent": [2.3, -4.3], "area_angstrom2": 72.7, "formula": "Cr32O72P64Zn71", "electron_barrier_eV": 0.16, "hole_barrier_eV": 2.34, "interface_energy_J_per_m2": 1.16, "rough_electron_barrier_at_the_opposite_face_eV": -0.15, "k_mesh": [4, 2, 1], "largest_force_eV_per_angstrom": 0.116, "relaxation_settled": true, "thickest_mixed_layer_angstrom": 0.0, "contact_atoms": 96, "contact_atoms_over_3.6_angstrom_from_the_semiconductors": 70, "structure_from_the_learned_potential": {"lattice_angstrom": [[-6.478, 0.0, 0.0], [3.239, -11.219, 0.0], [3.906, -3.356, 40.313]], "species": ["P", "P", "P", "P", "P", "P", "P", "P", "Cr", "Cr", "Cr", "Cr", "Cr", "Cr", "Cr", "Cr", "P", "P", "P", "P", "P", "P", "P", "P", "O", "O", "O", "O", "O", "O", "O", "Zn", "Zn", "Zn", "Zn", "Zn", "Zn", "Zn", "O", "O", "O", "O", "O", "O", "O", "O", "O", "Zn", "Zn", "Zn", "Zn", "Zn", "Zn", "Zn", "Zn", "O", "O", "O", "O", "O", "O", "O", "O", "Zn", "Zn", "Zn", "Zn", "Zn", "Zn", "Zn", "Zn", "O", "O", "O", "O", "O", "O", "O", "O", "Zn", "Zn", "Zn", "Zn", "Zn", "Zn", "Zn", "Zn", "O", "O", "O", "O", "O", "O", "O", "O", "Zn", "Zn", "Zn", "Zn", "Zn", "Zn", "Zn", "Zn", "O", "O", "O", "O", "O", "O", "O", "O", "Zn", "Zn", "Zn", "Zn", "Zn", "Zn", "Zn", "Zn", "O", "O", "O", "O", "O", "O", "O", "O", "Zn", "Zn", "Zn", "Zn", "Zn", "Zn", "Zn", "Zn", "O", "O", "O", "O", "O", "O", "O", "O", "Zn", "Zn", "Zn", "Zn", "Zn", "Zn", "Zn", "Zn", "O", "O", "O", "O", "O", "O", "O", "O", "Zn", "Zn", "Zn", "Zn", "Zn", "Zn", "Zn", "Zn", "P", "P", "P", "P", "P", "P", "P", "P", "Cr", "Cr", "Cr", "Cr", "Cr", "Cr", "Cr", "Cr", "P", "P", "P", "P", "P", "P", "P", "P", "P", "P", "P", "P", "P", "P", "P", "P", "Cr", "Cr", "Cr", "Cr", "Cr", "Cr", "Cr", "Cr", "P", "P", "P", "P", "P", "P", "P", "P", "P", "P", "P", "P", "P", "P", "P", "P", "Cr", "Cr", "Cr", "Cr", "Cr", "Cr", "Cr", "Cr", "P", "P", "P", "P", "P", "P", "P", "P"], "cartesian_positions_angstrom": [[-2.588, -8.204, -15.088], [3.105, -10.992, -15.073], [-1.807, -5.385, -15.05], [-0.944, -2.556, -15.048], [-4.33, -1.762, -14.739], [1.301, -4.614, -14.73], [-0.271, -10.113, -14.718], [0.47, -7.458, -14.713], [1.84, -9.198, -14.377], [-2.276, -0.759, -14.224], [-3.937, -6.411, -14.194], [-3.115, -3.59, -14.137], [-1.423, -7.014, -13.483], [-0.567, -4.188, -13.478], [0.286, -1.322, -13.478], [-2.178, -9.782, -13.467], [-5.038, -3.1, -12.648], [-3.44, -8.071, -12.666], [-4.084, -0.243, -12.63], [0.496, -6.001, -12.599], [2.266, -10.742, -12.654], [-1.615, -2.409, -12.592], [-2.547, -5.283, -12.589], [-0.545, -8.716, -12.112], [-3.835, -8.041, -11.1], [-3.653, -0.394, -11.057], [-2.842, -5.36, -10.928], [-1.74, -2.517, -10.912], [-4.91, -3.012, -10.902], [0.396, -5.794, -10.845], [-1.1, -8.522, -10.582], [-0.132, -3.848, -10.244], [-1.887, -0.546, -10.116], [-1.294, -6.65, -10.098], [-3.208, -3.596, -10.063], [-4.445, -6.554, -10.046], [-2.794, -9.395, -10.001], [-5.114, -1.141, -9.99], [3.148, -11.193, -10.065], [-0.06, -3.756, -8.318], [-1.553, -6.509, -8.216], [-1.786, -0.953, -8.176], [1.711, -6.518, -8.184], [-3.259, -3.76, -8.177], [-3.159, -9.233, -8.095], [-4.885, -1.036, -8.081], [0.048, -9.362, -7.986], [3.146, -11.198, -7.658], [1.632, -8.449, -7.504], [0.073, -5.6, -7.527], [-1.637, -2.77, -7.521], [-0.094, -11.185, -7.454], [-1.505, -8.41, -7.456], [-4.908, -2.875, -7.47], [-3.148, -5.62, -7.469], [-1.609, -8.39, -5.489], [-3.212, -5.592, -5.538], [-4.879, -2.835, -5.532], [1.644, -8.393, -5.517], [0.025, -5.602, -5.584], [-1.618, -2.814, -5.57], [-0.031, -11.243, -5.477], [-0.031, -0.002, -5.629], [-3.226, -9.368, -4.915], [1.643, -6.545, -4.891], [-0.021, -3.751, -4.881], [0.022, -9.351, -4.907], [-1.592, -6.538, -4.883], [-3.238, -3.723, -4.886], [-4.914, -0.931, -4.911], [-1.623, -0.924, -4.908], [-3.239, -9.35, -2.929], [1.619, -6.545, -2.929], [0.0, -3.74, -2.929], [0.0, -9.35, -2.929], [-1.619, -6.545, -2.929], [-3.239, -3.74, -2.929], [-4.858, -0.935, -2.929], [-1.619, -0.935, -2.929], [-1.619, -8.415, -2.296], [-3.239, -5.61, -2.296], [-4.858, -2.805, -2.296], [1.619, -8.415, -2.296], [0.0, -5.61, -2.296], [-1.619, -2.805, -2.296], [0.0, -11.219, -2.296], [0.0, 0.0, -2.296], [-1.619, -8.415, -0.316], [-3.239, -5.61, -0.316], [-4.858, -2.805, -0.316], [1.619, -8.415, -0.316], [0.0, -5.61, -0.316], [-1.619, -2.805, -0.316], [0.0, -11.219, -0.316], [0.0, 0.0, -0.316], [-3.239, -9.35, 0.316], [1.619, -6.545, 0.316], [0.0, -3.74, 0.316], [0.0, -9.35, 0.316], [-1.619, -6.545, 0.316], [-3.239, -3.74, 0.316], [-4.858, -0.935, 0.316], [-1.619, -0.935, 0.316], [-3.239, -9.35, 2.296], [1.619, -6.545, 2.296], [0.0, -3.74, 2.296], [0.0, -9.35, 2.296], [-1.619, -6.545, 2.296], [-3.239, -3.74, 2.296], [-4.858, -0.935, 2.296], [-1.619, -0.935, 2.296], [-1.619, -8.415, 2.929], [-3.239, -5.61, 2.929], [-4.858, -2.805, 2.929], [1.619, -8.415, 2.929], [0.0, -5.61, 2.929], [-1.619, -2.805, 2.929], [0.0, -11.219, 2.929], [0.0, 0.0, 2.929], [-1.614, -8.409, 4.91], [-3.248, -5.608, 4.916], [-4.877, -2.811, 4.915], [1.625, -8.413, 4.913], [-0.013, -5.604, 4.914], [-1.634, -2.809, 4.914], [0.007, -11.226, 4.912], [0.008, -0.002, 4.912], [-3.23, -9.352, 5.516], [1.604, -6.541, 5.518], [-0.019, -3.74, 5.544], [0.002, -9.354, 5.51], [-1.628, -6.543, 5.53], [-3.255, -3.738, 5.531], [-4.852, -0.942, 5.525], [-1.609, -0.941, 5.526], [0.013, -9.359, 7.498], [1.579, -6.541, 7.508], [-3.209, -9.351, 7.505], [-4.831, -0.948, 7.516], [-3.282, -3.736, 7.524], [-1.58, -0.943, 7.518], [-1.642, -6.542, 7.522], [-0.051, -3.738, 7.539], [-4.906, -2.811, 8.137], [-0.029, -5.607, 8.146], [1.637, -8.422, 8.073], [0.033, -11.229, 8.094], [-3.203, -11.218, 8.117], [-1.675, -2.802, 8.151], [-3.274, -5.613, 8.102], [-1.592, -8.415, 8.116], [1.676, -8.442, 10.052], [-3.144, -0.017, 10.081], [-4.997, -2.803, 10.141], [-3.324, -5.632, 10.085], [-3.125, -11.202, 10.11], [-0.062, -5.592, 10.158], [-1.527, -8.404, 10.114], [-1.77, -2.792, 10.153], [-0.146, -3.73, 10.765], [-4.751, -0.943, 10.726], [0.084, -9.37, 10.729], [-1.698, -6.543, 10.748], [-3.18, -9.324, 10.738], [1.564, -6.593, 10.744], [-1.527, -0.912, 10.792], [-3.388, -3.789, 10.805], [-4.422, -4.147, 13.065], [-3.758, -1.371, 13.058], [1.191, -6.94, 13.079], [0.31, -9.767, 13.082], [-0.498, -0.643, 13.091], [-2.877, -9.019, 13.1], [-2.002, -6.199, 13.116], [-1.196, -3.421, 13.151], [-1.69, -10.816, 13.952], [-0.835, -7.978, 13.973], [0.777, -2.393, 13.976], [0.01, -5.162, 13.984], [1.705, -8.573, 14.739], [-3.932, -5.763, 14.747], [-2.372, -0.172, 14.748], [-3.146, -2.968, 14.758], [2.926, -10.398, 15.203], [-2.713, -7.586, 15.218], [-1.103, -1.969, 15.214], [-1.885, -4.775, 15.229], [-0.445, -9.596, 15.549], [-4.483, -1.179, 15.552], [0.396, -6.781, 15.564], [1.219, -3.974, 15.571], [1.303, -8.511, 17.151], [-2.75, -0.094, 17.151], [-3.549, -2.896, 17.157], [-4.355, -5.704, 17.158], [-2.934, -10.519, 17.339], [-0.496, -2.102, 17.352], [-1.301, -4.905, 17.358], [-2.12, -7.712, 17.349], [-0.852, -9.511, 17.92], [-4.897, -1.095, 17.922], [0.777, -3.9, 17.928], [-0.036, -6.706, 17.925], [1.726, -10.101, 18.83], [-2.318, -1.686, 18.831], [-3.125, -4.492, 18.834], [-3.94, -7.298, 18.835], [-2.684, -9.105, 19.352], [-0.251, -0.685, 19.35], [-1.059, -3.492, 19.356], [-1.872, -6.301, 19.357], [-0.42, -11.102, 19.592], [-4.466, -2.689, 19.595], [1.202, -5.494, 19.598], [0.389, -8.298, 19.596], [1.312, -10.022, 21.224], [-2.728, -1.608, 21.217], [-3.54, -4.419, 21.227], [2.122, -7.223, 21.234], [0.336, -0.805, 21.456], [-0.469, -3.611, 21.459], [-1.284, -6.421, 21.463], [-2.1, -9.223, 21.458], [-0.836, -11.023, 21.979], [-4.88, -2.612, 21.976], [0.79, -5.418, 21.991], [-0.027, -8.223, 21.994], [-1.49, -0.393, 22.881], [-2.295, -3.209, 22.885], [-3.114, -6.012, 22.912], [2.547, -8.813, 22.907], [-2.652, -10.613, 23.477], [-0.218, -2.191, 23.474], [-1.025, -5.009, 23.463], [-1.843, -7.818, 23.472], [-3.65, -1.404, 23.63], [-4.457, -4.196, 23.669], [1.211, -7.009, 23.684], [0.392, -9.822, 23.668]]}, "structure_relaxed_in_r2scan": {"lattice_angstrom": [[-6.478, 0.0, 0.0], [3.239, -11.219, 0.0], [3.895, -3.404, 40.205]], "species": ["P", "P", "P", "P", "P", "P", "P", "P", "Cr", "Cr", "Cr", "Cr", "Cr", "Cr", "Cr", "Cr", "P", "P", "P", "P", "P", "P", "P", "P", "O", "O", "O", "O", "O", "O", "O", "Zn", "Zn", "Zn", "Zn", "Zn", "Zn", "Zn", "O", "O", "O", "O", "O", "O", "O", "O", "O", "Zn", "Zn", "Zn", "Zn", "Zn", "Zn", "Zn", "Zn", "O", "O", "O", "O", "O", "O", "O", "O", "Zn", "Zn", "Zn", "Zn", "Zn", "Zn", "Zn", "Zn", "O", "O", "O", "O", "O", "O", "O", "O", "Zn", "Zn", "Zn", "Zn", "Zn", "Zn", "Zn", "Zn", "O", "O", "O", "O", "O", "O", "O", "O", "Zn", "Zn", "Zn", "Zn", "Zn", "Zn", "Zn", "Zn", "O", "O", "O", "O", "O", "O", "O", "O", "Zn", "Zn", "Zn", "Zn", "Zn", "Zn", "Zn", "Zn", "O", "O", "O", "O", "O", "O", "O", "O", "Zn", "Zn", "Zn", "Zn", "Zn", "Zn", "Zn", "Zn", "O", "O", "O", "O", "O", "O", "O", "O", "Zn", "Zn", "Zn", "Zn", "Zn", "Zn", "Zn", "Zn", "O", "O", "O", "O", "O", "O", "O", "O", "Zn", "Zn", "Zn", "Zn", "Zn", "Zn", "Zn", "Zn", "P", "P", "P", "P", "P", "P", "P", "P", "Cr", "Cr", "Cr", "Cr", "Cr", "Cr", "Cr", "Cr", "P", "P", "P", "P", "P", "P", "P", "P", "P", "P", "P", "P", "P", "P", "P", "P", "Cr", "Cr", "Cr", "Cr", "Cr", "Cr", "Cr", "Cr", "P", "P", "P", "P", "P", "P", "P", "P", "P", "P", "P", "P", "P", "P", "P", "P", "Cr", "Cr", "Cr", "Cr", "Cr", "Cr", "Cr", "Cr", "P", "P", "P", "P", "P", "P", "P", "P"], "cartesian_positions_angstrom": [[-2.672, -8.206, -14.979], [2.978, -10.971, -15.001], [-1.886, -5.362, -14.973], [-0.977, -2.529, -14.98], [-4.397, -1.754, -14.662], [1.238, -4.579, -14.653], [-0.375, -10.152, -14.642], [0.4, -7.41, -14.644], [1.673, -9.209, -14.159], [-2.35, -0.768, -14.122], [-4.039, -6.399, -14.046], [-3.191, -3.598, -14.023], [-1.474, -6.987, -13.39], [-0.621, -4.174, -13.385], [0.219, -1.329, -13.409], [-2.278, -9.818, -13.391], [-5.084, -3.089, -12.595], [-3.407, -8.077, -12.541], [-4.174, -0.304, -12.581], [0.479, -5.977, -12.579], [2.126, -10.787, -12.463], [-1.658, -2.404, -12.53], [-2.607, -5.288, -12.502], [-0.507, -8.772, -12.288], [-3.732, -8.042, -10.95], [-3.715, -0.401, -11.019], [-2.887, -5.349, -10.835], [-1.772, -2.502, -10.848], [-4.943, -3.029, -10.846], [0.377, -5.79, -10.822], [-0.874, -8.604, -10.674], [-0.192, -3.848, -10.267], [-1.827, -0.416, -10.182], [-1.303, -6.748, -10.184], [-3.232, -3.562, -10.018], [-4.477, -6.546, -10.017], [-2.579, -9.423, -9.98], [-5.077, -1.198, -9.908], [3.249, -11.176, -9.872], [-0.073, -3.756, -8.32], [-1.534, -6.528, -8.276], [-1.8, -0.935, -8.21], [1.713, -6.513, -8.148], [-3.256, -3.771, -8.137], [-3.106, -9.19, -8.074], [-4.858, -1.074, -7.991], [0.065, -9.361, -7.954], [3.159, -11.187, -7.694], [1.668, -8.457, -7.515], [0.061, -5.601, -7.549], [-1.638, -2.734, -7.538], [-0.08, -11.192, -7.443], [-1.471, -8.383, -7.424], [-4.919, -2.916, -7.44], [-3.115, -5.642, -7.485], [-1.592, -8.386, -5.461], [-3.197, -5.596, -5.542], [-4.878, -2.847, -5.499], [1.659, -8.391, -5.51], [0.027, -5.604, -5.592], [-1.611, -2.807, -5.574], [-0.023, -11.242, -5.456], [-0.026, 0.002, -5.635], [-3.214, -9.37, -4.924], [1.651, -6.541, -4.906], [-0.028, -3.756, -4.886], [0.043, -9.351, -4.913], [-1.583, -6.532, -4.883], [-3.224, -3.725, -4.896], [-4.912, -0.931, -4.926], [-1.611, -0.919, -4.916], [-3.239, -9.35, -2.929], [1.619, -6.545, -2.929], [0.0, -3.74, -2.929], [0.0, -9.35, -2.929], [-1.619, -6.545, -2.929], [-3.239, -3.74, -2.929], [-4.858, -0.935, -2.929], [-1.619, -0.935, -2.929], [-1.619, -8.415, -2.296], [-3.239, -5.61, -2.296], [-4.858, -2.805, -2.296], [1.619, -8.415, -2.296], [0.0, -5.61, -2.296], [-1.619, -2.805, -2.296], [0.0, -11.219, -2.296], [0.0, 0.0, -2.296], [-1.619, -8.415, -0.316], [-3.239, -5.61, -0.316], [-4.858, -2.805, -0.316], [1.619, -8.415, -0.316], [0.0, -5.61, -0.316], [-1.619, -2.805, -0.316], [0.0, -11.219, -0.316], [0.0, 0.0, -0.316], [-3.239, -9.35, 0.316], [1.619, -6.545, 0.316], [0.0, -3.74, 0.316], [0.0, -9.35, 0.316], [-1.619, -6.545, 0.316], [-3.239, -3.74, 0.316], [-4.858, -0.935, 0.316], [-1.619, -0.935, 0.316], [-3.239, -9.35, 2.296], [1.619, -6.545, 2.296], [0.0, -3.74, 2.296], [0.0, -9.35, 2.296], [-1.619, -6.545, 2.296], [-3.239, -3.74, 2.296], [-4.858, -0.935, 2.296], [-1.619, -0.935, 2.296], [-1.619, -8.415, 2.929], [-3.239, -5.61, 2.929], [-4.858, -2.805, 2.929], [1.619, -8.415, 2.929], [0.0, -5.61, 2.929], [-1.619, -2.805, 2.929], [0.0, -11.219, 2.929], [0.0, 0.0, 2.929], [-1.601, -8.405, 4.9], [-3.236, -5.602, 4.908], [-4.867, -2.807, 4.91], [1.64, -8.409, 4.905], [-0.002, -5.599, 4.905], [-1.622, -2.803, 4.905], [0.022, -11.223, 4.906], [0.022, 0.002, 4.902], [-3.214, -9.348, 5.526], [1.616, -6.535, 5.524], [-0.01, -3.735, 5.553], [0.015, -9.347, 5.517], [-1.616, -6.539, 5.537], [-3.242, -3.731, 5.539], [-4.839, -0.935, 5.534], [-1.592, -0.936, 5.536], [0.038, -9.348, 7.489], [1.599, -6.531, 7.5], [-3.178, -9.349, 7.499], [-4.804, -0.936, 7.51], [-3.257, -3.724, 7.52], [-1.545, -0.938, 7.512], [-1.621, -6.539, 7.515], [-0.037, -3.733, 7.535], [-4.887, -2.802, 8.141], [-0.01, -5.604, 8.165], [1.668, -8.416, 8.085], [0.067, -11.219, 8.105], [-3.174, -11.21, 8.156], [-1.654, -2.788, 8.185], [-3.25, -5.606, 8.115], [-1.567, -8.409, 8.146], [1.733, -8.433, 10.044], [-3.08, -0.007, 10.071], [-4.972, -2.796, 10.121], [-3.29, -5.619, 10.082], [-3.07, -11.195, 10.134], [-0.03, -5.585, 10.157], [-1.48, -8.387, 10.126], [-1.745, -2.777, 10.18], [-0.115, -3.719, 10.777], [-4.68, -0.942, 10.741], [0.14, -9.363, 10.744], [-1.67, -6.524, 10.787], [-3.128, -9.31, 10.786], [1.601, -6.591, 10.761], [-1.476, -0.894, 10.849], [-3.374, -3.781, 10.824], [-4.362, -4.12, 13.071], [-3.738, -1.318, 13.054], [1.27, -6.902, 13.09], [0.355, -9.698, 13.093], [-0.503, -0.583, 13.179], [-2.894, -8.99, 13.156], [-2.019, -6.192, 13.17], [-1.188, -3.39, 13.241], [-1.676, -10.777, 13.981], [-0.846, -7.969, 13.988], [0.794, -2.376, 13.97], [0.014, -5.17, 13.972], [1.704, -8.543, 14.715], [-3.923, -5.742, 14.722], [-2.37, -0.125, 14.723], [-3.134, -2.935, 14.726], [2.95, -10.377, 15.232], [-2.699, -7.586, 15.239], [-1.08, -1.935, 15.224], [-1.868, -4.768, 15.23], [-0.474, -9.586, 15.581], [-4.505, -1.168, 15.566], [0.353, -6.793, 15.576], [1.198, -3.983, 15.57], [1.314, -8.487, 17.153], [-2.735, -0.071, 17.146], [-3.538, -2.874, 17.141], [-4.34, -5.682, 17.147], [-2.951, -10.511, 17.362], [-0.511, -2.096, 17.36], [-1.314, -4.898, 17.358], [-2.137, -7.707, 17.366], [-0.876, -9.523, 17.94], [-4.922, -1.109, 17.935], [0.756, -3.914, 17.932], [-0.061, -6.72, 17.936], [1.71, -10.094, 18.813], [-2.332, -1.679, 18.806], [-3.136, -4.483, 18.802], [-3.953, -7.288, 18.811], [-2.703, -9.112, 19.345], [-0.27, -0.695, 19.343], [-1.075, -3.499, 19.337], [-1.888, -6.305, 19.342], [-0.48, -11.133, 19.592], [-4.519, -2.717, 19.588], [1.143, -5.522, 19.588], [0.33, -8.328, 19.594], [1.272, -10.029, 21.214], [-2.763, -1.613, 21.207], [-3.572, -4.416, 21.204], [2.09, -7.224, 21.212], [0.265, -0.83, 21.456], [-0.539, -3.632, 21.448], [-1.348, -6.439, 21.452], [-2.164, -9.244, 21.455], [-0.912, -11.062, 21.997], [-4.956, -2.652, 21.99], [0.715, -5.455, 21.989], [-0.1, -8.258, 22.0], [-1.558, -0.416, 22.868], [-2.368, -3.223, 22.856], [-3.172, -6.029, 22.868], [2.484, -8.83, 22.873], [-2.724, -10.644, 23.449], [-0.296, -2.238, 23.449], [-1.096, -5.038, 23.432], [-1.915, -7.847, 23.444], [-3.75, -1.455, 23.647], [-4.551, -4.255, 23.642], [1.124, -7.054, 23.656], [0.31, -9.87, 23.655]]}}, {"contact_face": "(001)", "contact_strains_percent": [5.4, -1.3], "area_angstrom2": 63.6, "formula": "Cr30O63P57Zn63", "electron_barrier_eV": 0.08, "hole_barrier_eV": 2.42, "interface_energy_J_per_m2": 1.55, "rough_electron_barrier_at_the_opposite_face_eV": 0.08, "k_mesh": [4, 4, 1], "largest_force_eV_per_angstrom": 0.046, "relaxation_settled": true, "thickest_mixed_layer_angstrom": 0.0, "contact_atoms": 87, "contact_atoms_over_3.6_angstrom_from_the_semiconductors": 70, "structure_from_the_learned_potential": {"lattice_angstrom": [[-1.619, 8.415, 0.0], [-6.478, -5.61, 0.0], [2.04, -2.091, 41.991]], "species": ["Cr", "Cr", "Cr", "Cr", "Cr", "P", "P", "P", "P", "P", "P", "P", "P", "P", "P", "Cr", "Cr", "Cr", "Cr", "Cr", "O", "O", "O", "O", "O", "O", "Zn", "Zn", "Zn", "Zn", "O", "Zn", "Zn", "Zn", "O", "O", "O", "O", "O", "O", "O", "Zn", "Zn", "Zn", "Zn", "Zn", "Zn", "Zn", "O", "O", "O", "O", "O", "O", "O", "Zn", "Zn", "Zn", "Zn", "Zn", "Zn", "Zn", "O", "O", "O", "O", "O", "O", "O", "Zn", "Zn", "Zn", "Zn", "Zn", "Zn", "Zn", "O", "O", "O", "O", "O", "O", "O", "Zn", "Zn", "Zn", "Zn", "Zn", "Zn", "Zn", "O", "O", "O", "O", "O", "O", "O", "Zn", "Zn", "Zn", "Zn", "Zn", "Zn", "Zn", "O", "O", "O", "O", "O", "O", "O", "Zn", "Zn", "Zn", "Zn", "Zn", "Zn", "Zn", "O", "O", "O", "O", "O", "O", "O", "Zn", "Zn", "Zn", "Zn", "Zn", "Zn", "Zn", "O", "O", "O", "O", "O", "O", "O", "Zn", "Zn", "Zn", "Zn", "Zn", "Zn", "Zn", "P", "P", "P", "P", "P", "P", "P", "Cr", "Cr", "Cr", "Cr", "Cr", "P", "P", "P", "P", "P", "P", "P", "P", "P", "P", "Cr", "Cr", "Cr", "Cr", "Cr", "P", "P", "P", "P", "P", "P", "P", "P", "P", "P", "Cr", "Cr", "Cr", "Cr", "Cr", "P", "P", "P", "P", "P", "P", "P", "P", "P", "P", "Cr", "Cr", "Cr", "Cr", "Cr", "P", "P", "P", "P", "P", "P", "P", "P", "P", "P"], "cartesian_positions_angstrom": [[-4.705, 1.794, -15.021], [-5.333, -2.656, -14.997], [-1.777, 2.381, -15.006], [-7.612, 1.239, -15.012], [-2.428, -2.119, -14.994], [-6.499, 3.371, -14.328], [-1.351, -0.009, -14.302], [-3.582, 3.941, -14.291], [-4.276, -0.582, -14.248], [-7.139, -1.118, -14.254], [-3.143, 1.564, -13.222], [-6.655, -3.463, -13.19], [-6.064, 1.005, -13.182], [-3.77, -2.843, -13.098], [-2.497, 6.112, -13.108], [-4.933, 3.007, -12.706], [-7.868, 2.538, -12.689], [-1.988, 3.532, -12.653], [-2.72, -0.767, -12.598], [-5.607, -1.4, -12.506], [-1.721, 2.904, -10.803], [-4.895, 2.869, -10.786], [-3.098, -0.068, -10.783], [-8.013, 2.793, -10.78], [-6.352, -0.189, -10.75], [-5.013, -2.627, -10.758], [-3.263, 1.856, -10.202], [-6.54, -3.691, -10.194], [-6.419, 1.727, -10.199], [-4.964, 4.793, -10.188], [-3.251, 5.62, -10.461], [-1.59, 4.742, -10.052], [-1.493, -0.947, -10.009], [-4.711, -0.879, -9.935], [-3.251, 1.863, -8.228], [-6.467, 1.837, -8.226], [-6.504, -3.745, -8.215], [-4.923, 4.675, -8.182], [-1.59, -0.903, -8.07], [-1.602, 4.672, -8.09], [-4.815, -0.911, -8.025], [-3.28, 5.589, -7.554], [-4.866, 2.811, -7.56], [-1.637, 2.79, -7.524], [-8.038, 2.818, -7.513], [-4.898, -2.823, -7.497], [-6.479, 0.009, -7.466], [-3.191, 0.045, -7.444], [-4.872, -2.81, -5.533], [-6.478, 0.007, -5.509], [-3.227, 0.012, -5.494], [-4.857, 2.806, -5.583], [0.018, 0.005, -5.547], [-1.626, 2.8, -5.555], [-3.251, 5.605, -5.559], [-6.491, -3.741, -4.894], [-1.633, 4.675, -4.908], [-4.854, -0.939, -4.898], [-6.464, 1.879, -4.894], [-1.6, -0.947, -4.906], [-3.248, 1.887, -4.892], [-4.862, 4.672, -4.907], [-6.478, -3.74, -2.929], [-1.619, 4.675, -2.929], [-4.858, -0.935, -2.929], [-6.478, 1.87, -2.929], [-1.619, -0.935, -2.929], [-3.239, 1.87, -2.929], [-4.858, 4.675, -2.929], [-4.858, -2.805, -2.296], [-6.478, 0.0, -2.296], [-3.239, 0.0, -2.296], [-4.858, 2.805, -2.296], [0.0, 0.0, -2.296], [-1.619, 2.805, -2.296], [-3.239, 5.61, -2.296], [-4.858, -2.805, -0.316], [-6.478, 0.0, -0.316], [-3.239, 0.0, -0.316], [-4.858, 2.805, -0.316], [0.0, 0.0, -0.316], [-1.619, 2.805, -0.316], [-3.239, 5.61, -0.316], [-6.478, -3.74, 0.316], [-1.619, 4.675, 0.316], [-4.858, -0.935, 0.316], [-6.478, 1.87, 0.316], [-1.619, -0.935, 0.316], [-3.239, 1.87, 0.316], [-4.858, 4.675, 0.316], [-6.478, -3.74, 2.296], [-1.619, 4.675, 2.296], [-4.858, -0.935, 2.296], [-6.478, 1.87, 2.296], [-1.619, -0.935, 2.296], [-3.239, 1.87, 2.296], [-4.858, 4.675, 2.296], [-4.858, -2.805, 2.929], [-6.478, 0.0, 2.929], [-3.239, 0.0, 2.929], [-4.858, 2.805, 2.929], [0.0, 0.0, 2.929], [-1.619, 2.805, 2.929], [-3.239, 5.61, 2.929], [-4.862, -2.8, 4.918], [-6.471, 0.004, 4.926], [-3.233, -0.005, 4.918], [-4.861, 2.802, 4.909], [0.002, -0.008, 4.907], [-1.628, 2.799, 4.921], [-3.24, 5.618, 4.916], [-6.478, -3.754, 5.507], [-1.622, 4.675, 5.506], [-4.849, -0.933, 5.533], [-6.479, 1.88, 5.534], [-1.612, -0.93, 5.537], [-3.255, 1.861, 5.525], [-4.858, 4.669, 5.506], [-4.86, 4.665, 7.493], [-6.478, -3.773, 7.497], [-6.478, 1.9, 7.528], [-3.28, 1.849, 7.521], [-1.59, -0.921, 7.535], [-4.836, -0.931, 7.544], [-1.629, 4.672, 7.509], [-1.632, 2.773, 8.024], [-6.481, 0.022, 8.048], [-4.867, -2.83, 8.068], [-3.263, 5.616, 8.086], [-3.201, -0.005, 8.155], [-4.864, 2.822, 8.169], [-8.084, 2.804, 8.206], [-1.642, 2.732, 9.999], [-4.892, -2.826, 10.058], [-6.512, 0.028, 10.047], [-3.29, 5.605, 10.077], [-4.862, 2.866, 10.172], [-3.158, -0.036, 10.186], [-8.059, 2.818, 10.231], [-1.645, 4.623, 10.501], [-4.859, -0.932, 10.541], [-6.506, -3.71, 10.758], [-4.903, 4.743, 10.823], [-3.24, 1.85, 10.758], [-1.535, -1.006, 10.886], [-6.432, 1.86, 10.868], [-2.125, 4.254, 12.853], [-5.357, -0.917, 12.883], [-6.709, -2.67, 12.985], [-3.321, 2.417, 13.06], [-3.634, -2.402, 13.153], [-2.506, 6.602, 13.182], [-6.061, 1.374, 13.192], [-1.765, 2.96, 14.819], [-5.281, -2.16, 14.859], [-4.664, 2.298, 14.886], [-7.573, 1.68, 14.911], [-2.394, -1.65, 14.94], [-6.478, 3.774, 15.325], [-1.262, 0.424, 15.332], [-4.136, -0.101, 15.448], [-3.601, 4.365, 15.459], [-7.109, -0.659, 15.512], [-6.004, 1.443, 16.633], [-6.659, -3.035, 16.576], [-2.441, 6.48, 16.634], [-3.081, 2.018, 16.588], [-3.751, -2.484, 16.636], [-5.537, -0.952, 17.298], [-7.82, 2.977, 17.273], [-1.986, 4.082, 17.296], [-2.619, -0.378, 17.293], [-4.917, 3.532, 17.29], [-6.51, 3.988, 18.905], [-7.141, -0.51, 18.913], [-1.309, 0.629, 18.909], [-3.589, 4.54, 18.911], [-4.219, 0.064, 18.913], [-5.297, -2.249, 19.279], [-7.563, 1.673, 19.274], [-1.73, 2.8, 19.28], [-2.379, -1.691, 19.276], [-4.65, 2.238, 19.276], [-6.252, 2.688, 20.898], [-6.896, -1.799, 20.904], [-1.064, -0.677, 20.899], [-3.335, 3.248, 20.901], [-3.979, -1.239, 20.901], [-5.783, 0.273, 21.58], [-6.429, -4.215, 21.579], [-2.219, 5.322, 21.58], [-2.866, 0.834, 21.577], [-5.135, 4.76, 21.577], [-7.596, 1.858, 22.707], [-1.769, 2.98, 22.709], [-2.413, -1.506, 22.706], [-4.683, 2.418, 22.706], [-5.331, -2.067, 22.708], [-7.137, -0.563, 23.382], [-1.305, 0.56, 23.378], [-3.572, 4.485, 23.38], [-4.222, -0.001, 23.378], [-6.486, 3.925, 23.379], [-6.467, -4.038, 25.011], [-2.255, 5.498, 25.014], [-2.906, 1.01, 25.011], [-5.168, 4.94, 25.005], [-5.819, 0.451, 25.015], [-6.886, -1.864, 25.378], [-1.052, -0.742, 25.372], [-3.32, 3.194, 25.383], [-3.973, -1.307, 25.362], [-6.229, 2.638, 25.382]]}, "structure_relaxed_in_r2scan": {"lattice_angstrom": [[-1.619, 8.415, 0.0], [-6.478, -5.61, 0.0], [2.05, -2.126, 41.957]], "species": ["Cr", "Cr", "Cr", "Cr", "Cr", "P", "P", "P", "P", "P", "P", "P", "P", "P", "P", "Cr", "Cr", "Cr", "Cr", "Cr", "O", "O", "O", "O", "O", "O", "Zn", "Zn", "Zn", "Zn", "O", "Zn", "Zn", "Zn", "O", "O", "O", "O", "O", "O", "O", "Zn", "Zn", "Zn", "Zn", "Zn", "Zn", "Zn", "O", "O", "O", "O", "O", "O", "O", "Zn", "Zn", "Zn", "Zn", "Zn", "Zn", "Zn", "O", "O", "O", "O", "O", "O", "O", "Zn", "Zn", "Zn", "Zn", "Zn", "Zn", "Zn", "O", "O", "O", "O", "O", "O", "O", "Zn", "Zn", "Zn", "Zn", "Zn", "Zn", "Zn", "O", "O", "O", "O", "O", "O", "O", "Zn", "Zn", "Zn", "Zn", "Zn", "Zn", "Zn", "O", "O", "O", "O", "O", "O", "O", "Zn", "Zn", "Zn", "Zn", "Zn", "Zn", "Zn", "O", "O", "O", "O", "O", "O", "O", "Zn", "Zn", "Zn", "Zn", "Zn", "Zn", "Zn", "O", "O", "O", "O", "O", "O", "O", "Zn", "Zn", "Zn", "Zn", "Zn", "Zn", "Zn", "P", "P", "P", "P", "P", "P", "P", "Cr", "Cr", "Cr", "Cr", "Cr", "P", "P", "P", "P", "P", "P", "P", "P", "P", "P", "Cr", "Cr", "Cr", "Cr", "Cr", "P", "P", "P", "P", "P", "P", "P", "P", "P", "P", "Cr", "Cr", "Cr", "Cr", "Cr", "P", "P", "P", "P", "P", "P", "P", "P", "P", "P", "Cr", "Cr", "Cr", "Cr", "Cr", "P", "P", "P", "P", "P", "P", "P", "P", "P", "P"], "cartesian_positions_angstrom": [[-4.722, 1.852, -15.054], [-5.36, -2.607, -15.01], [-1.798, 2.414, -15.04], [-7.627, 1.287, -15.016], [-2.444, -2.082, -15.015], [-6.488, 3.395, -14.313], [-1.363, 0.006, -14.339], [-3.603, 3.955, -14.279], [-4.307, -0.57, -14.269], [-7.178, -1.1, -14.233], [-3.172, 1.554, -13.27], [-6.66, -3.461, -13.234], [-6.055, 1.038, -13.236], [-3.8, -2.732, -13.129], [-2.562, 6.284, -13.14], [-4.907, 2.961, -12.689], [-7.886, 2.636, -12.68], [-1.974, 3.388, -12.65], [-2.764, -0.659, -12.599], [-5.643, -1.369, -12.479], [-1.712, 2.896, -10.783], [-4.877, 2.848, -10.757], [-3.097, -0.074, -10.771], [-7.999, 2.806, -10.765], [-6.335, -0.215, -10.755], [-5.004, -2.631, -10.721], [-3.255, 1.852, -10.182], [-6.524, -3.69, -10.176], [-6.407, 1.706, -10.22], [-4.967, 4.778, -10.201], [-3.244, 5.59, -10.356], [-1.574, 4.734, -10.045], [-1.475, -0.967, -10.02], [-4.697, -0.897, -9.903], [-3.246, 1.854, -8.205], [-6.466, 1.818, -8.233], [-6.504, -3.754, -8.191], [-4.936, 4.658, -8.169], [-1.584, -0.903, -8.067], [-1.583, 4.655, -8.068], [-4.806, -0.915, -7.992], [-3.278, 5.577, -7.599], [-4.869, 2.798, -7.567], [-1.633, 2.78, -7.512], [-8.028, 2.805, -7.517], [-4.896, -2.83, -7.49], [-6.472, 0.004, -7.455], [-3.175, 0.038, -7.431], [-4.87, -2.817, -5.519], [-6.475, 0.002, -5.493], [-3.22, 0.005, -5.478], [-4.856, 2.798, -5.578], [0.023, -0.004, -5.543], [-1.624, 2.793, -5.538], [-3.248, 5.598, -5.577], [-6.489, -3.75, -4.898], [-1.636, 4.673, -4.918], [-4.85, -0.945, -4.902], [-6.46, 1.876, -4.896], [-1.593, -0.961, -4.914], [-3.247, 1.882, -4.895], [-4.854, 4.668, -4.918], [-6.478, -3.74, -2.929], [-1.619, 4.675, -2.929], [-4.858, -0.935, -2.929], [-6.478, 1.87, -2.929], [-1.619, -0.935, -2.929], [-3.239, 1.87, -2.929], [-4.858, 4.675, -2.929], [-4.858, -2.805, -2.296], [-6.478, 0.0, -2.296], [-3.239, 0.0, -2.296], [-4.858, 2.805, -2.296], [0.0, 0.0, -2.296], [-1.619, 2.805, -2.296], [-3.239, 5.61, -2.296], [-4.858, -2.805, -0.316], [-6.478, 0.0, -0.316], [-3.239, 0.0, -0.316], [-4.858, 2.805, -0.316], [0.0, 0.0, -0.316], [-1.619, 2.805, -0.316], [-3.239, 5.61, -0.316], [-6.478, -3.74, 0.316], [-1.619, 4.675, 0.316], [-4.858, -0.935, 0.316], [-6.478, 1.87, 0.316], [-1.619, -0.935, 0.316], [-3.239, 1.87, 0.316], [-4.858, 4.675, 0.316], [-6.478, -3.74, 2.296], [-1.619, 4.675, 2.296], [-4.858, -0.935, 2.296], [-6.478, 1.87, 2.296], [-1.619, -0.935, 2.296], [-3.239, 1.87, 2.296], [-4.858, 4.675, 2.296], [-4.858, -2.805, 2.929], [-6.478, 0.0, 2.929], [-3.239, 0.0, 2.929], [-4.858, 2.805, 2.929], [0.0, 0.0, 2.929], [-1.619, 2.805, 2.929], [-3.239, 5.61, 2.929], [-4.855, -2.803, 4.906], [-6.462, -0.001, 4.915], [-3.226, -0.009, 4.907], [-4.855, 2.799, 4.9], [0.008, -0.012, 4.898], [-1.622, 2.793, 4.911], [-3.232, 5.616, 4.906], [-6.47, -3.756, 5.517], [-1.614, 4.671, 5.514], [-4.84, -0.936, 5.548], [-6.473, 1.876, 5.546], [-1.606, -0.93, 5.553], [-3.249, 1.856, 5.54], [-4.851, 4.668, 5.516], [-4.847, 4.663, 7.486], [-6.462, -3.777, 7.488], [-6.47, 1.89, 7.522], [-3.268, 1.842, 7.519], [-1.583, -0.922, 7.534], [-4.82, -0.938, 7.536], [-1.614, 4.662, 7.494], [-1.616, 2.767, 8.057], [-6.468, 0.01, 8.078], [-4.853, -2.835, 8.102], [-3.243, 5.609, 8.111], [-3.193, -0.009, 8.196], [-4.855, 2.82, 8.186], [-8.071, 2.803, 8.228], [-1.612, 2.71, 10.011], [-4.869, -2.837, 10.074], [-6.487, 0.006, 10.051], [-3.255, 5.594, 10.077], [-4.858, 2.867, 10.163], [-3.149, -0.038, 10.208], [-8.036, 2.812, 10.228], [-1.611, 4.597, 10.58], [-4.846, -0.954, 10.618], [-6.482, -3.725, 10.82], [-4.869, 4.744, 10.842], [-3.221, 1.856, 10.805], [-1.511, -1.011, 10.913], [-6.412, 1.851, 10.885], [-2.149, 4.389, 12.876], [-5.424, -0.899, 12.923], [-6.66, -2.78, 13.064], [-3.437, 2.588, 13.032], [-3.599, -2.367, 13.196], [-2.549, 6.632, 13.167], [-6.072, 1.308, 13.186], [-1.76, 3.005, 14.773], [-5.286, -2.154, 14.859], [-4.681, 2.282, 14.889], [-7.582, 1.651, 14.917], [-2.413, -1.655, 14.966], [-6.51, 3.765, 15.321], [-1.272, 0.437, 15.268], [-4.154, -0.094, 15.411], [-3.61, 4.378, 15.435], [-7.131, -0.649, 15.465], [-6.032, 1.463, 16.662], [-6.696, -3.022, 16.553], [-2.433, 6.489, 16.646], [-3.08, 2.03, 16.557], [-3.778, -2.478, 16.65], [-5.558, -0.919, 17.283], [-7.836, 3.009, 17.247], [-1.994, 4.112, 17.285], [-2.638, -0.358, 17.265], [-4.947, 3.561, 17.265], [-6.53, 4.009, 18.873], [-7.16, -0.489, 18.894], [-1.327, 0.642, 18.874], [-3.606, 4.555, 18.88], [-4.233, 0.085, 18.878], [-5.322, -2.212, 19.226], [-7.582, 1.71, 19.219], [-1.75, 2.829, 19.228], [-2.404, -1.655, 19.224], [-4.667, 2.276, 19.22], [-6.268, 2.71, 20.846], [-6.912, -1.779, 20.86], [-1.08, -0.658, 20.848], [-3.35, 3.269, 20.853], [-3.996, -1.22, 20.85], [-5.802, 0.288, 21.542], [-6.446, -4.198, 21.535], [-2.234, 5.336, 21.544], [-2.882, 0.852, 21.535], [-5.149, 4.779, 21.539], [-7.609, 1.862, 22.663], [-1.783, 2.986, 22.674], [-2.432, -1.502, 22.665], [-4.694, 2.425, 22.664], [-5.345, -2.063, 22.671], [-7.145, -0.562, 23.357], [-1.315, 0.568, 23.333], [-3.581, 4.491, 23.349], [-4.234, 0.003, 23.338], [-6.49, 3.928, 23.337], [-6.468, -4.058, 24.97], [-2.266, 5.497, 24.993], [-2.913, 1.002, 24.97], [-5.183, 4.938, 24.982], [-5.823, 0.445, 24.986], [-6.895, -1.872, 25.349], [-1.068, -0.733, 25.316], [-3.33, 3.196, 25.339], [-3.995, -1.298, 25.322], [-6.235, 2.645, 25.329]]}}], "notes_on_the_results": {"notes": ["at electron barriers under 0.37 eV the Fermi level is inside r²SCAN's own conduction band, whose electrons may hold the barrier up", "the search could add or remove atoms at the chemical potentials given, as if from a reservoir, and the interface energy includes what that gained; had the two crystals been their only source, with pure elements left over, the same cells would give 1.56 J/m², or less if those elements reacted in turn"]}, "run_times": ["structure search with the learned potential PET-MAD, 7 runs (137 to 249 atoms): 518 to 1,435 s each on 16 vCPUs (AMD EPYC).", "r²SCAN relaxation in our DFT code, 4 runs (163 to 249 atoms): 488 to 975 s each on 16 vCPUs (Intel Xeon).", "r²SCAN single point in our DFT code (249 atoms): 3,243 s on 60 vCPUs (Intel Xeon).", "r²SCAN single point in our DFT code, 3 runs (163 to 239 atoms): 217 to 327 s each on 16 vCPUs (Intel Xeon)."]}